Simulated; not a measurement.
{"formula": "Cu3ZrSe4", "space_group": "P-43m", "property": "relaxed structure and formation energy", "method": {"name": "r²SCAN", "program": "dft", "known_error": "On compounds other than oxides and halides in our tests, it missed measured formation enthalpies by 0.06 eV per atom and volumes by 1.6% on average. Its competing phases and elements may have used any of our builds. Put on one zero, their energies agreed within 0.13 meV per atom in nine of ten, but about one magnetic run in fifty ended in another state."}, "notes": ["A learned potential took the relaxation's first steps, and DFT finished it. No distortion of lower symmetry was looked for, except any that an order of spins or orbitals brings, so the crystal may be unstable against one.", "The hull is built from a list of measured and predicted phases of these elements, in the same method. Most of those were relaxed by a learned potential and then loosely by DFT, which in a few left the potential's cell as it was.", "In our tests the cohesive energies of 22 transition metals missed by 0.4 eV per atom on average, and a compound carries its elements' errors in proportion.", "The states at the Fermi level are averaged over about 0.1 eV.", "The formation energy is relative to fcc Cu, ω-Zr (lower in r²SCAN than its usual form) and trigonal Se.", "Our list of phases has no other structure of this formula, so none was compared."], "values": {"formation_energy_eV_per_atom": -0.629, "energy_above_hull_meV_per_atom": 88, "cohesive_energy_eV_per_atom": 4.06, "band_gap_eV": 0.0, "states_at_fermi_level_per_eV_per_atom": 1.0, "unenhanced_sommerfeld_coefficient_mJ_per_K2_per_mol_of_atoms": 2.36, "density_g_per_cm3": 5.35, "volume_Å3_per_atom": 23.21, "magnetic_order": "none", "dimensions_of_bonding": 3, "is_polar": false, "nearest_neighbours_Å": {"Cu–Se": 2.49, "Zr–Se": 2.54}, "neighbours": {"Cu": "4 Se at 2.49 Å and 2 Zr at 2.85 Å [CuSe₄ tetrahedron]", "Zr": "4 Se at 2.54 Å and 6 Cu at 2.85 Å [ZrSe₄ tetrahedron]", "Se": "3 Cu at 2.49 Å and 1 Zr at 2.54 Å"}, "lowest_mixture_of_other_formulas": [{"formula": "Cu2ZrSe3", "space_group": "C2/m", "share_of_atoms": 0.75, "formation_energy_eV_per_atom": -0.888, "structure_is_by_analogy": true}, {"formula": "CuSe", "space_group": "P-3m1", "share_of_atoms": 0.25, "formation_energy_eV_per_atom": -0.203, "structure_is_from": "our own calculations"}], "energy_above_that_mixture_meV_per_atom": 88}, "structure": {"cell": {"a": 5.705}, "sites": [["Cu", "3c", 0, 0.5, 0.5], ["Zr", "1b", 0.5, 0.5, 0.5], ["Se", "4e", 0.2434, 0.2434, 0.2434]], "relaxed_in": "r²SCAN", "before_relaxation": {"source": "a calculated one from the Alexandria database", "space_group": "P-43m", "cell": {"a": 5.766}, "sites": [["Cu", "3c", 0, 0.5, 0.5], ["Zr", "1b", 0.5, 0.5, 0.5], ["Se", "4e", 0.2444, 0.2444, 0.2444]]}}, "notes_on_the_results": {"notes": ["Through its 4 Se, Cu shares edges with 2 Zr, and corners with 8 Cu (Cu–Se–Cu 108°). Through its 4 Se, Zr shares edges with 6 Cu.", "No lower state came from starting with parallel or opposed spins."]}, "run_times": {"relaxation_and_ground_state": ["The learned potential PET-MAD, first guess at the structure, which DFT may not use (8 atoms): 15 s on 4 vCPUs (AMD EPYC).", "r²SCAN single point, 7 runs (8 atoms): from 9 s (256 k-points, light settings) to 22 s (256 k-points, spin-polarised, light settings) on 4 vCPUs (AMD EPYC), summing to 1.7 min.", "r²SCAN single point, 3 runs (16 atoms, 128 k-points, spin-polarised, light settings): 15 to 22 s each on 16 vCPUs (AMD EPYC), summing to 55 s.", "r²SCAN relaxation (8 atoms, 256 k-points, 4 steps): 14 s on 4 vCPUs (AMD EPYC).", "r²SCAN single point with band energies (8 atoms, 256 k-points, bands at 55 k-points): 18 s on 4 vCPUs (AMD EPYC).", "Together these used 25 vCPU-minutes."]}}